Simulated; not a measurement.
{"formula": "Ba2MgBiSb", "space_group": "Cmc2_1", "property": "point defect", "of": {"defect": "Bi vacancy"}, "method": {"name": "r²SCAN+rVV10 supercell at one k-point, searched from several starting structures in PBEsol, corrected for its size, and set against HSE06's band edges", "program": "VASP 6.6.1, with our DFT code for the band edges and the permittivity, and pydefect 0.10.1 for the correction", "known_error": "Seven anion vacancies' levels were 0.6 eV from measured ones on average; formation energies were 0.5 eV off for Schottky and Frenkel pairs, nearly all in halides, and a like calculation of neutral oxygen vacancies was 0.8 eV off."}, "notes": ["Charges from +3 to −1 were calculated, in a supercell of 50 atoms whose images lie 12.8 Å apart. There, at one mean-value k-point, away from Γ, VASP relaxed eleven defect structures with PBEsol, and then, with r²SCAN+rVV10, the best at each charge that the defect held. A relaxation stops, often at its first step in the second functional, once it is predicted to gain under 4 meV more in the first or 8 meV in the second, and that gain is counted. One that runs out of steps may have up to 50 meV left. The size correction (after Kumagai and Oba) uses a static permittivity of 15.3 to 15.9 by axis.", "The remaining notes are on the crystal's structure and ground state.", "The ground state's two gaps alone don't show whether spin–orbit coupling has inverted the bands.", "Without spin–orbit coupling, the gap in r²SCAN+rVV10 of a compound of Pb, Bi or Po can be far wider than the real one, as it is in PbTe and Bi₂Te₃.", "With spin–orbit coupling a gap in r²SCAN+rVV10 is usually too narrow, unless the bands are inverted, so it needn't be nearer the real one than the gap without."], "caution": "Some of these results are doubtful; see the notes after them.", "structure": {"cell": {"a": 4.957, "b": 18.597, "c": 8.423}, "sites": [["Ba", "4a", 0, 0.033, 0], ["Ba", "4a", 0, 0.2022, 0.3171], ["Mg", "4a", 0, 0.4085, 0.145], ["Bi", "4a", 0, 0.1693, 0.7258], ["Sb", "4a", 0, 0.44, 0.7946]], "relaxed_in": "r²SCAN+rVV10", "starting_structure": "a calculated one from the Open Quantum Materials Database"}, "values": {"host_band_gap_eV": 1.19, "stable_charges": [2, 1, 0], "transition_levels": [{"charges": "+2/+1", "above_valence_band_eV": 0.27, "below_conduction_band_eV": 0.92}, {"charges": "+1/0", "above_valence_band_eV": 0.91, "below_conduction_band_eV": 0.28}], "formation_energy_with_fermi_level_at_valence_band_top_eV": {"+3": 0.72, "+2": 0.16, "+1": 0.43, "0": 1.34, "-1": 2.83}, "formation_energy_with_fermi_level_in_mid_gap_eV": 1.02, "growth_for_these_energies": {"favours_the_defect": "most", "chemical_potentials_from_elements_at_0_K_eV": {"Bi": -1.79}, "in_equilibrium_with": ["the phases into which the crystal would decompose, in its place", "elemental Mg", "solid Ba₂MgBi₂ (structure by analogy)", "solid Ba₅Bi₃ from the Materials Project"]}, "opposite_growth": {"chemical_potentials_from_elements_at_0_K_eV": {"Bi": -0.63}, "in_equilibrium_with": ["the phases into which the crystal would decompose, in its place", "solid Ba₂MgBi₂ (structure by analogy)", "solid Ba₂MgSb₂ (structure by analogy)", "solid Ba₅Bi₄ (structure by analogy)", "solid BaMg₂Sb₂ from the Materials Project"], "adds_to_formation_energy_eV": 1.16}, "unpaired_electrons": {"+2": 1, "+1": 0, "0": 1}, "capture_of_a_carrier": {"charge_before": 0, "captures": "hole", "zero_phonon_line_eV": 0.91, "relaxation_energy_eV": 0.22, "mean_phonon_energy_meV": 18, "huang_rhys_factor": 12.3, "classical_barrier_to_nonradiative_capture_eV": 0.53, "emission_peak_if_radiative_eV": 0.69, "emission_width_at_300_K_eV": 0.26}}, "ground_state": {"method": "r²SCAN+rVV10", "program": "our DFT code", "energy_above_hull_meV_per_atom": 5, "magnetic_order": "none"}, "notes_on_the_results": {"notes": ["Aligned by the mean electrostatic potential, HSE06's valence-band top lies 0.17 eV below r²SCAN+rVV10's, and its conduction-band bottom 0.10 eV above r²SCAN+rVV10's, whose gap is 0.92 eV with the supercell's settings. These values leave out spin–orbit coupling, which narrows the ground state's gap by 0.30 eV. Unless it is said below, a deep level stays put while those edges move, so its depth changes by that edge's shift.", "No negative state was found to be stable in the gap (though the crossing (0/−1) lies only 0.29 eV inside the conduction band).", "At a charge of +2, with one unpaired electron, its 2 nearest Mg (at first 2.95 Å away) move about 0.2 Å outwards, and its 4 nearest Ba (at first 3.43 to 3.53 Å away) move by up to 0.3 Å outwards and 0.1 Å inwards. At a charge of +1, its 2 nearest Mg (at first 2.95 Å away) move about 0.05 Å inwards, and its 4 nearest Ba (at first 3.43 to 3.53 Å away) move by up to 0.1 Å outwards and 0.2 Å inwards. At a charge of 0, with one unpaired electron and 55% of the atoms' spin on two Mg, three Ba and one Bi, its 2 nearest Mg (at first 2.95 Å away) move about 0.15 Å inwards, and its 4 nearest Ba (at first 3.43 to 3.53 Å away) move by up to 0.3 Å inwards.", "These energies put the crystal 5 meV per atom above its competing phases of other formulas, which is within the functional's error, so it is taken as level with them, which narrows the chemical potentials' range or fixes them.", "At a charge of 0 the defect can capture a hole from the valence-band top, which frees 0.91 eV. The atoms then move, by 4.1 amu^½ Å in mass-weighted distance, and give 0.22 eV to phonons, so the emission peaks at 0.69 eV. Of that relaxation, 0.07 eV is the correction for the cell's size, mostly for the ions' polarisation beyond it. The motion and its forces are only those within the cell. By the forces that set off that motion, the phonons' mean energy is 18 meV, and so the Huang–Rhys factor is 12. That makes the band 0.15 eV wide at half its height in the cold, and 0.26 eV at 300 K. The two states' parabolas cross 0.53 eV up, which is the classical barrier to capture without light. Any error in HSE06's gap passes into these energies. Stiff modes rule the phonons' mean energy, so the Huang–Rhys factor is a lower bound. In our tests in GaN, this method's emission peaks were 0.15 to 0.9 eV too low.", "That near the valence-band top, and at so high a charge, (+2/+1) may not lie in the gap at all, given the error of the correction for the cell's size.", "At a charge of +3 and −1, where it isn't stable, the last carriers may be the band's own, which only so small a cell holds near the defect.", "Another form of this crystal is 1 meV per atom lower, so this one may be unstable to a distortion that this supercell can't hold."]}, "run_times": {"this_property": ["Our DFT code, r²SCAN single point, 2 runs (10 atoms): 15 s (24 k-points) and 37 s (144 k-points) on 4 vCPUs (AMD EPYC).", "Our DFT code, r²SCAN single point with band energies, 2 runs (10 atoms, 24 k-points): 18 s (bands at 9 k-points) and 37 s (bands at 47 k-points) on 4 vCPUs (AMD EPYC).", "Our DFT code, HSE06 single point with band energies (10 atoms, 48 k-points, bands at 2 k-points): 1.8 min on 32 vCPUs (AMD EPYC).", "Our DFT code, r²SCAN single point with band energies (10 atoms, 48 k-points, bands at 4 k-points): 18 s on 4 vCPUs (AMD EPYC).", "Our DFT code, r²SCAN DFPT Γ-point phonons, permittivity and Born charges with their ground state (10 atoms, 60 k-points, 225-point k-mesh for the density and further k-points of its own for the field's response): 2.5 min on 16 vCPUs (AMD EPYC).", "pydefect, finite-size charge corrections, 14 runs: 2 to 4 s each on 4 vCPUs (AMD EPYC), summing to 36 s.", "Its runs, timed or not, include those on the perfect crystal, and any on an element, but not those behind its hull of competing phases."]}}